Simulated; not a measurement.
{"formula": "CaV4O8", "space_group": "C2/m", "property": "electronic permittivity and Born charges", "method": {"name": "HSE06 perturbation theory, with the ions held, on the structure from r²SCAN+U (U = 1 eV on V), in its magnetic order", "program": "dft", "known_error": "In our tests of HSE06 on 15 magnetic insulators, beside four in which it gave no value or didn't finish, the electronic permittivity was typically 6% from the measured one, and no crystal's mean error was much over 10%, except in two compounds of Eu, whose values were 20 and 51% too high."}, "notes": ["The indices and the reflectance, at normal incidence, hold well below the gap and above the vibrations, and the polarisability is by Clausius and Mossotti's relation. A single permittivity is a mean over directions, and the single index and the reflectance follow from the mean electronic permittivity. The principal indices are listed lowest first, and the birefringence is their spread.", "Tensors have x along a and y in the plane of a and b, and a Born tensor is that of the atom at its site's listed position, with a row for each direction of the field. An element's sites are numbered in the structure's order.", "The remaining notes are on the crystal's structure and ground state.", "In our tests on oxides, the gap in r²SCAN with a U missed measured ones by 0.5 eV on average, and was about as often too wide as too narrow.", "r²SCAN+U can choose the wrong magnetic order, or give one to a crystal that really has none."], "caution": "Some of these results are doubtful; see the notes after them.", "values": {"electronic_permittivity": 4.54, "refractive_index": 2.13, "principal_refractive_indices": [1.658, 2.292, 2.373], "birefringence": 0.714, "reflectance_below_the_gap": 0.131, "electronic_polarisability_Å3_per_formula_unit": 21.3, "electronic_permittivity_tensor": [[5.63, 0, 0.02], [0, 5.25, 0], [0.02, 0, 2.75]], "born_charges_e": [{"site": "Ca", "mean": 2.67, "tensor": [[1.89, 0, -0.13], [0, 2.26, 0], [0, 0, 3.87]]}, {"site": "V1", "mean": 2.78, "tensor": [[3.35, 0, -0.61], [0, 3.64, 0], [0.01, 0, 1.35]]}, {"site": "V2", "mean": 4.85, "tensor": [[6.65, 0, 0.51], [0, 6.05, 0], [0.14, 0, 1.84]]}, {"site": "O1", "mean": -2.36, "tensor": [[-2.81, 0, 0.46], [0, -2.84, 0], [0.23, 0, -1.44]]}, {"site": "O2", "mean": -2.16, "tensor": [[-3.06, 0, 0.25], [0, -2.49, 0], [-0.3, 0, -0.94]]}, {"site": "O3", "mean": -2.22, "tensor": [[-2.54, 0.23, -0.27], [-0.04, -2.74, -0.31], [-0.03, -0.25, -1.37]]}]}, "structure": {"cell": {"a": 10.045, "b": 5.923, "c": 7.488, "beta": 132.26}, "sites": [["Ca", "2a", 0, 0, 0], ["V", "4h", 0, 0.2411, 0.5], ["V", "4i", 0.2814, 0, 0.5439], ["O", "4i", 0.0074, 0, 0.326], ["O", "4i", 0.512, 0, 0.6908], ["O", "8j", 0.2341, 0.2408, 0.313]], "relaxed_in": "r²SCAN+U (U = 1 eV on V)", "starting_structure": "a calculated one from the Alexandria database"}, "ground_state": {"method": "r²SCAN+U", "program": "dft", "energy_above_hull_meV_per_atom": 90, "magnetic_order": "ferromagnetic", "kind_of_order_is_decided_in_this_method": false}, "notes_on_the_results": {"notes": ["Where the gap without exact exchange is narrow or closed, as it is here, HSE06's electronic permittivity can be far off.", "The structure's stability wasn't tested in HSE06. In r²SCAN+U a vibration at Γ is imaginary, at 78i cm⁻¹.", "The remaining notes are on the crystal's structure and ground state.", "The magnetic order is undecided, since the lowest states are too close to rank with confidence."]}, "run_times": {"this_property": ["HSE06 single point (13 atoms, 45 k-points, spin-polarised): 4.0 min on 16 vCPUs (Intel Xeon).", "HSE06 DFPT permittivity and Born charges with their ground state (13 atoms, 45 k-points, further k-points of its own for the field's response, spin-polarised): 4.7 min on 32 vCPUs (Intel Xeon).", "Together these used 3.5 vCPU-hours."]}}